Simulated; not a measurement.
{"formula": "Ba3Sr2Au3", "space_group": "Cm", "property": "Mössbauer parameters", "of": {"nucleus": "197Au"}, "method": {"name": "r²SCAN", "program": "dft", "known_error": "Those of linear gold(I) were 11 to 38% too small, and those of square-planar gold(III) up to 1.9 mm/s off, most of all where the measured one is near zero."}, "notes": ["Spin–orbit coupling is left out, which can move the gradients at and beside Au. In our tests it moved some heavy elements' by next to nothing, and Bi's in Bi₂Se₃ by over half.", "Where the asymmetry is near 1, the signs and Vzz's axis say little.", "The line was fitted to shifts from −1.47 to +2.45 mm/s, so one outside that range may be further off."], "structure": {"cell": {"a": 14.381, "b": 6.396, "c": 15.766, "beta": 91.53}, "sites": [["Ba", "2a", 0, 0, 0], ["Ba", "2a", 0.0095, 0, 0.2639], ["Ba", "2a", 0.1023, 0, 0.7586], ["Ba", "2a", 0.309, 0, 0.1306], ["Ba", "2a", 0.41, 0, 0.461], ["Ba", "2a", 0.7999, 0, 0.6299], ["Sr", "2a", 0.1245, 0, 0.4949], ["Sr", "2a", 0.3877, 0, 0.8198], ["Sr", "2a", 0.715, 0, 0.9479], ["Sr", "2a", 0.7287, 0, 0.3192], ["Au", "2a", 0.2127, 0, 0.9387], ["Au", "2a", 0.2268, 0, 0.3247], ["Au", "2a", 0.2807, 0, 0.6358], ["Au", "2a", 0.8273, 0, 0.1328], ["Au", "2a", 0.8885, 0, 0.8237], ["Au", "2a", 0.9107, 0, 0.4459]], "relaxed_in": "r²SCAN", "starting_structure": "a calculated one from the Alexandria database"}, "values": {"sites": {"Au1": {"isomer_shift_mm_per_s": null, "quadrupole_splitting_mm_per_s": 0.89, "Vzz_1e21_V_per_m2": 7.75, "asymmetry": 0.74, "Vzz_axis": "at 60° to its shortest bond (to Sr)"}, "Au2": {"isomer_shift_mm_per_s": null, "quadrupole_splitting_mm_per_s": 0.58, "Vzz_1e21_V_per_m2": 5.41, "asymmetry": 0.3, "Vzz_axis": "at 57° to its shortest bond (to Sr)"}, "Au3": {"isomer_shift_mm_per_s": null, "quadrupole_splitting_mm_per_s": -1.13, "Vzz_1e21_V_per_m2": -10.3, "asymmetry": 0.49, "Vzz_axis": "towards a neighbouring Sr"}, "Au4": {"isomer_shift_mm_per_s": null, "quadrupole_splitting_mm_per_s": 0.97, "Vzz_1e21_V_per_m2": 9.0, "asymmetry": 0.32, "Vzz_axis": "along b (towards a neighbouring Ba)"}, "Au5": {"isomer_shift_mm_per_s": null, "quadrupole_splitting_mm_per_s": 1.06, "Vzz_1e21_V_per_m2": 9.89, "asymmetry": 0.23, "Vzz_axis": "at 20° to its shortest bond (to Ba)"}, "Au6": {"isomer_shift_mm_per_s": null, "quadrupole_splitting_mm_per_s": -1.37, "Vzz_1e21_V_per_m2": -11.4, "asymmetry": 0.92, "Vzz_axis": "towards a neighbouring Sr"}}}, "ground_state": {"method": "r²SCAN", "program": "dft", "energy_above_hull_meV_per_atom": 76, "magnetic_order": "none"}, "notes_on_the_results": {"notes": ["The parameters are for atoms at rest. Velocities are for the γ ray of 77.3 keV. The splitting has the sign of eQVzz, for the ground level's tabulated quadrupole moment Q of +547 mb (Stone, IAEA, INDC(NDS)-0833, 2021). A site's number counts its element's sites in the structure's order.", "At Au1 the isomer shift comes out as +8.49 mm/s.", "At Au2 the isomer shift comes out as +8.42 mm/s.", "At Au3 the isomer shift comes out as +8.67 mm/s.", "At Au4 the isomer shift comes out as +8.52 mm/s.", "At Au5 the isomer shift comes out as +8.53 mm/s.", "At Au6 the isomer shift comes out as +8.61 mm/s.", "By Löwdin's projections in the DFT code, Au3's d orbitals hold 9.70 electrons, and dxy + dx²−y² − (dxz + dyz)/2 − dz² is 0.00, with z along the axis of Vzz; Au5's d orbitals hold 9.70 electrons, and dxy + dx²−y² − (dxz + dyz)/2 − dz² is +0.01, with z along the axis of Vzz; Au6's d orbitals hold 9.69 electrons, and dxy + dx²−y² − (dxz + dyz)/2 − dz² is −0.01, with z along the axis of Vzz. These counts move charge from anions to cations, so they compare only between sites with like neighbours, and to about 0.03 electron. A positive imbalance makes Vzz more positive, but uneven p orbitals, which aren't counted, often outweigh it.", "The isomer shift is against a source in Pt, from the density at the nucleus by a straight line that is fitted to the measured shifts of 12 sites. It misses those by nearly a fifth of their range, so the shift isn't given as a value."]}, "run_times": {"this_property": ["r²SCAN single point with electric field gradients (16 atoms, 288 k-points): 1.8 min on 16 vCPUs (Intel Xeon).", "r²SCAN single point with electric field gradients on a coarser k-mesh as a check (16 atoms, 128 k-points): 5.2 min on 4 vCPUs (Intel Xeon).", "r²SCAN single point (16 atoms, 128 k-points): 93 s on 16 vCPUs (Intel Xeon).", "Together these used 74 vCPU-minutes."]}}